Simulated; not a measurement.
{"formula": "TaNb5Sn2", "space_group": "P-4m2", "property": "plasma frequency and Fermi velocity", "method": {"name": "r²SCAN", "program": "The DFT code and BoltzTraP2 26.3.1", "known_error": "In our tests on 28 metals, its plasma frequencies missed the measured ones by 13% in the median and were mostly too high, most of all in the magnets Fe and FeSn, at 1.7 and 2.6 times the measured."}, "notes": ["BoltzTraP2 interpolated the bands from 336 irreducible k-points. The sums over the Fermi surface are at 300 K, without spin–orbit coupling. The plasma frequency is Drude's, unscreened. All electrons are taken to have one mean free path λ, which isn't calculated. Correlations that make electrons heavier are left out."], "values": {"plasma_frequency_eV": 3.3, "rms_fermi_velocity_1e5_m_per_s": 2.55, "resistivity_times_mean_free_path_1e-16_ohm_m2": 12.5, "lowest_plasma_frequency_eV": 3.29, "highest_plasma_frequency_eV": 3.32, "resistivity_times_mean_free_path_along_best_axis_1e-16_ohm_m2": 11.9, "resistivity_times_mean_free_path_along_worst_axis_1e-16_ohm_m2": 12.9}, "structure": {"cell": {"a": 5.267, "c": 5.373}, "sites": [["Ta", "1a", 0, 0, 0], ["Nb", "1d", 0, 0, 0.5], ["Nb", "4k", 0.2426, 0.5, 0.2484], ["Sn", "2g", 0, 0.5, 0.7487]], "relaxed_in": "r²SCAN", "starting_structure": "a calculated one from the Open Quantum Materials Database"}, "ground_state": {"method": "r²SCAN", "program": "dft", "energy_above_hull_meV_per_atom": 0, "magnetic_order": "none"}, "notes_on_the_results": {"notes": ["The plasma frequency is 3.29 eV in the ab plane and 3.32 along c, with a root mean square of 3.30. On their own k-mesh, these sums have 1.20 states per eV and atom at the Fermi level.", "The resistivity times λ is 12.9 × 10⁻¹⁶ Ω m² in the ab plane and 11.9 along c, with a harmonic mean of 12.5."]}, "run_times": {"this_property": ["r²SCAN single point with band energies, 2 runs (8 atoms, 288 k-points): 23 s (bands at 60 k-points) and 28 s (bands at 144 k-points) on 4 vCPUs (AMD EPYC).", "r²SCAN single point with band energies, 3 runs (8 atoms, 288 k-points): from 17 s to 22 s (both of those: bands at 320 k-points) on 16 vCPUs (AMD EPYC), summing to 57 s.", "BoltzTraP2, band interpolation and Boltzmann transport, 3 runs (8 atoms, 10 bands): from 3 s (60 irreducible k-points) to 5 s (336 irreducible k-points) on 4 vCPUs (Intel Xeon), summing to 12 s.", "Together these used 19 vCPU-minutes."]}}